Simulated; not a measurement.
{"formula": "SrAu10Ga2", "space_group": "Fmmm", "property": "electric field gradients and quadrupole couplings", "method": {"name": "r²SCAN", "program": "dft", "known_error": "These runs use's own PAW data, which differ from the ground state's."}, "notes": ["The gradients are for atoms at rest. Vzz is the tensor's principal value of largest size. A coupling is the size of eQVzz/h, for the isotope's tabulated quadrupole moment Q (Stone, IAEA, INDC(NDS)-0833, 2021). A site's number counts its element's sites in the structure's order.", "Spin–orbit coupling is left out, which can move the gradients at and beside Au. In our tests it moved some heavy elements' by next to nothing, and Bi's in Bi₂Se₃ by over half."], "caution": "Some of these results are doubtful; see the notes after them.", "structure": {"cell": {"a": 5.521, "b": 12.4, "c": 14.514}, "sites": [["Sr", "4a", 0, 0, 0], ["Au", "8e", 0.25, 0.25, 0], ["Au", "16m", 0, 0.1134, 0.3778], ["Au", "16m", 0, 0.1628, 0.1701], ["Ga", "8d", 0.25, 0, 0.25]], "relaxed_in": "r²SCAN", "starting_structure": "a calculated one from the Alexandria database"}, "values": {"sites": {"Sr": {"Vzz_1e21_V_per_m2": 2.77, "asymmetry": 0.51, "isotope": "87Sr", "quadrupole_coupling_size_MHz": 20.4, "highest_NQR_line_MHz": 3.33}, "Au1": {"Vzz_1e21_V_per_m2": 23.1, "asymmetry": 0.67, "Vzz_axis": "at 68° to its shortest bond (to Au)", "isotope": "197Au", "quadrupole_coupling_size_MHz": 305, "highest_NQR_line_MHz": 164}, "Au2": {"Vzz_1e21_V_per_m2": -13.4, "asymmetry": 0.68, "Vzz_axis": "at 39° to its shortest bond (to Ga)", "isotope": "197Au", "quadrupole_coupling_size_MHz": 178, "highest_NQR_line_MHz": 95.5}, "Au3": {"Vzz_1e21_V_per_m2": 14.3, "asymmetry": 0.48, "Vzz_axis": "at 81° to its shortest bond (to Ga)", "isotope": "197Au", "quadrupole_coupling_size_MHz": 190, "highest_NQR_line_MHz": 98.5}, "Ga": {"Vzz_1e21_V_per_m2": 2.22, "asymmetry": 0.33, "isotope": "69Ga", "quadrupole_coupling_size_MHz": 9.2, "highest_NQR_line_MHz": 4.68}}}, "ground_state": {"method": "r²SCAN", "program": "dft", "energy_above_hull_meV_per_atom": 36, "magnetic_order": "none"}, "notes_on_the_results": {"notes": ["By Löwdin's projections in the DFT code, Au1's d orbitals hold 9.73 electrons, and dxy + dx²−y² − (dxz + dyz)/2 − dz² is −0.01, with z along the axis of Vzz; Au2's d orbitals hold 9.71 electrons, and dxy + dx²−y² − (dxz + dyz)/2 − dz² is +0.04, with z along the axis of Vzz; Au3's d orbitals hold 9.73 electrons, and dxy + dx²−y² − (dxz + dyz)/2 − dz² is −0.04, with z along the axis of Vzz. These counts move charge from anions to cations, so they compare only between sites with like neighbours, and to about 0.03 electron. A positive imbalance makes Vzz more positive, but uneven p orbitals, which aren't counted, often outweigh it.", "The gradient at Au1, Au2 and Au3 is less sure than the known error says. Those of linear gold(I) were 11 to 38% too small, and those of square-planar gold(III) up to 1.9 mm/s off, most of all where the measured one is near zero.", "At Sr and Ga, a coarser mesh of k-points may change the gradient by up to a quarter, or by 0.04 × 10²¹ V/m² where it is small."]}, "run_times": {"this_property": ["r²SCAN single point with electric field gradients (13 atoms, 864 k-points): 2.8 min on 4 vCPUs (Intel Xeon).", "r²SCAN single point with electric field gradients on a coarser k-mesh as a check (13 atoms, 384 k-points): 1.9 min on 4 vCPUs (Intel Xeon).", "r²SCAN single point (13 atoms, 384 k-points): 21 s on 16 vCPUs (AMD EPYC).", "Together these used 24 vCPU-minutes."]}}